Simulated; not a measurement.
{"formula": "AgAu2Sn3", "space_group": "Pnma", "property": "relaxed structure and formation energy", "method": {"name": "r²SCAN", "program": "dft", "known_error": "On alloys and other crystals with few anions or none in our tests, it missed measured formation enthalpies by 0.05 eV per atom and volumes by 1.5% on average. Its competing phases and elements may have used any of our builds. Put on one zero, their energies agreed within 0.13 meV per atom in nine of ten, but about one magnetic run in fifty ended in another state."}, "notes": ["The values with spin–orbit coupling rest on a further run, with no atom moved. All the others leave it out.", "The hull is built from a list of measured and predicted phases of these elements, in the same method. Most of those were relaxed by a learned potential and then loosely by DFT, which in a few left the potential's cell as it was.", "In our tests the cohesive energies of 22 transition metals missed by 0.4 eV per atom on average, and a compound carries its elements' errors in proportion.", "The states at the Fermi level are averaged over about 0.1 eV.", "A label such as Au1 counts that element's sites, in the structure's order.", "The formation energy is relative to fcc Ag, fcc Au and grey Sn.", "r²SCAN puts grey tin, the reference for Sn, about 0.1 eV per atom too far below white tin, the metal (against the real difference in Mehl et al., arXiv:2010.07168). So a metal's formation energy can be about 0.1 eV too high for each Sn atom, as our fit to measured intermetallics also finds, with a wide scatter. That changes its energy above the hull only where elemental Sn is a competing phase."], "caution": "Some of these results are doubtful; see the notes after them.", "structure": {"cell": {"a": 15.669, "b": 4.414, "c": 7.788}, "sites": [["Ag", "4c", 0.1032, 0.25, 0.0778], ["Au", "4c", 0.2959, 0.25, 0.0578], ["Au", "4c", 0.4902, 0.25, 0.7382], ["Sn", "4c", 0.0905, 0.25, 0.4605], ["Sn", "4c", 0.287, 0.25, 0.7029], ["Sn", "4c", 0.4037, 0.25, 0.3419]], "relaxed_in": "r²SCAN", "before_relaxation": {"source": "a calculated one from the Alexandria database", "space_group": "Pnma", "cell": {"a": 15.914, "b": 4.399, "c": 7.968}, "sites": [["Ag", "4c", 0.1319, 0.25, 0.0903], ["Au", "4c", 0.3103, 0.25, 0.1186], ["Au", "4c", 0.4582, 0.25, 0.7491], ["Sn", "4c", 0.0862, 0.25, 0.4969], ["Sn", "4c", 0.2646, 0.25, 0.7786], ["Sn", "4c", 0.4348, 0.25, 0.3719]]}}, "values": {"formation_energy_eV_per_atom": -0.037, "energy_above_hull_meV_per_atom": 59, "cohesive_energy_eV_per_atom": 3.29, "band_gap_eV": 0.0, "states_at_fermi_level_per_eV_per_atom": 0.33, "unenhanced_sommerfeld_coefficient_mJ_per_K2_per_mol_of_atoms": 0.79, "density_g_per_cm3": 10.58, "volume_Å3_per_atom": 22.44, "magnetic_order": "none", "formation_energy_with_spin_orbit_eV_per_atom": -0.038, "band_gap_with_spin_orbit_eV": 0.0, "states_at_fermi_level_with_spin_orbit_per_eV_per_atom": 0.34, "dimensions_of_bonding": 3, "is_polar": false, "nearest_neighbours_Å": {"Au–Sn": 2.77, "Ag–Sn": 2.87}, "neighbours": {"Ag": "6 Sn at 2.87 to 3.19 Å and 4 Au (2 at 2.93, 1 at 3.02 and 1 at 3.03 Å)", "Au1": "6 Sn at 2.77 to 2.93 Å and 1 Ag at 3.02 Å", "Au2": "7 Sn at 2.82 to 3.37 Å and 3 Ag (2 at 2.93 and 1 at 3.03 Å)", "Sn1": "5 Au (1 at 2.82, 2 at 2.93 and 2 at 3.08 Å), 1 Ag at 2.99 Å and 8 Sn at 3.55 to 3.76 Å", "Sn2": "4 Au (1 at 2.77, 2 at 2.80 and 1 at 3.20 Å), 2 Ag at 2.96 Å and 1 Sn at 3.35 Å", "Sn3": "4 Au (1 at 2.78, 2 at 2.83 and 1 at 3.37 Å), 3 Ag (2 at 2.87 and 1 at 3.19 Å) and 1 Sn at 3.35 Å"}, "shortest_distances_of_other_pairs_Å": {"Au–Au": 3.93}, "lowest_mixture_of_other_formulas": [{"formula": "Au2Sn3", "space_group": "Pnma", "share_of_atoms": 0.833, "formation_energy_eV_per_atom": -0.115, "structure_is_from": "our own calculations"}, {"formula": "Ag", "share_of_atoms": 0.167}], "energy_above_that_mixture_meV_per_atom": 59}, "notes_on_the_results": {"notes": ["DFT reaches this structure both by itself and after a learned potential has taken the relaxation's first steps. No distortion of lower symmetry was looked for, except any that an order of spins or orbitals brings, so the crystal may be unstable against one.", "The crystal's relaxation moved far from the starting structure.", "Another structure of this formula, one from Alexandria in space group Pnma too but with its atoms arranged differently, lies 7 meV per atom above the crystal.", "No lower state came from starting with parallel spins."]}, "run_times": {"relaxation_and_ground_state": ["The learned potential PET-MAD, first guess at the structure, which DFT may not use (24 atoms): 12 s on 4 vCPUs (AMD EPYC).", "r²SCAN single point, 3 runs (24 atoms): from 31 s (64 k-points, light settings) to 85 s (16 k-points, spin-polarised) on 4 vCPUs (Intel Xeon), summing to 3.0 min.", "r²SCAN single point, 3 runs (24 atoms): from 18 s (180 k-points) to 26 s (64 k-points, spin-polarised, light settings) on 16 vCPUs, summing to 64 s.", "r²SCAN relaxation, 4 runs (24 atoms): from 48 s (24 k-points, 11 steps) to 2.6 min (180 k-points, 7 steps) on 16 vCPUs (Intel Xeon), summing to 5.5 min.", "r²SCAN single point with band energies (24 atoms, 80 k-points, bands at 98 k-points): 2.1 min on 16 vCPUs (Intel Xeon).", "r²SCAN single point with density of states (24 atoms, 32 k-points, 256-point k-mesh for the density of states): 61 s on 16 vCPUs (Intel Xeon).", "r²SCAN+SOC single point with density of states (24 atoms, 32 k-points, 256-point k-mesh for the density of states): 2.9 min on 16 vCPUs (Intel Xeon).", "Together these used 3.6 vCPU-hours."]}}